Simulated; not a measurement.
{"formula": "CrNi6Zn", "space_group": "P4/mmm", "property": "magnetic moments under pressure", "method": {"name": "r²SCAN, from cells of slightly less and more volume with the shape and atoms relaxed, at 0 K", "program": "dft", "known_error": "In our tests of r²SCAN on three strongly magnetic metals, the net moment's fall with pressure was within 12% of the measured one in two of them, but three times too small in YFe₂, and in 29 crystals whose d ln m/d ln V was 1 or more, another meta-GGA found no magnetic order in half, and typically differed by a factor of two in the rest."}, "notes": ["The remaining notes are on the crystal's structure and ground state.", "r²SCAN puts the magnetic metals Cr, Fe and Co too low in energy beside many of their compounds, so one that has been made can seem unstable, most of all where that element is among its competing phases.", "r²SCAN can give a metal moments that are too large, or that the real one lacks, and can choose the wrong order."], "values": {"log_moment_slope_with_log_volume": 2.24, "hydrostatic_bulk_modulus_GPa": 194}, "structure": {"cell": {"a": 3.529, "c": 7.024}, "sites": [["Cr", "1a", 0, 0, 0], ["Ni", "1c", 0.5, 0.5, 0], ["Ni", "1d", 0.5, 0.5, 0.5], ["Ni", "4i", 0, 0.5, 0.2479], ["Zn", "1b", 0, 0, 0.5]], "relaxed_in": "r²SCAN", "starting_structure": "a calculated one from the Alexandria database"}, "ground_state": {"method": "r²SCAN", "program": "dft", "energy_above_hull_meV_per_atom": 2, "magnetic_order": "ferrimagnetic"}, "notes_on_the_results": {"notes": ["With 2% less and more volume (steps of 0.02 in ln V), and the shape and atoms relaxed, in the same magnetic order, the pressure changes by +4.07 and −3.69 GPa, which is a bulk modulus of 194 GPa. Each 1% of volume changes a by 0.33% and c by 0.34%.", "The integral of the spin density's size, which is 0.62 μB per atom, changes by −4.52% when squeezed and by +4.43% when stretched, so d ln m/d ln V is 2.24. The net moment changes by +0.003 and −0.003 μB per formula unit."]}, "run_times": {"this_property": ["r²SCAN relaxation in a fixed cell, 5 runs (8 atoms, 980 k-points, spin-polarised): from 13 s (1 step) to 17 s (3 steps) on 16 vCPUs (AMD EPYC), summing to 72 s."]}}